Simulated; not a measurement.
{"series": "Ions by the loss of I from SiBrIₙ, in the gas", "what_changes": "the number of I ligands, n", "about": "These values are gathered from the members' own records, and the series may have further members that aren't given here. A pair of members is compared in the methods that have both. The methods disagree on it if two put it in opposite orders, each by more than any stated margin, and it's otherwise too close to tell if one is within that margin. Signs are counted likewise. A percentage is null where the mean size is within the margin. Agreement between methods doesn't show that they're right.", "quantities": [{"quantity": "the threshold at 0 K of dissociative attachment, with the electron on what is lost, in eV", "methods_and_checks": ["A threshold is the least energy that an electron has to bring for the parts at rest, with no barrier or resonance calculated, and a negative one means that the step gives out energy. Single points in PySCF, in a triple-zeta basis with diffuse functions (quadruple zeta for CCSD(T)), on ωB97X-D3(BJ) structures, with a shared spin–orbit shift and, unless the value is vertical, zero-point energy. A member may never have been made. Each ion has the lowest form that any start reached. Other isomers weren't searched for, and may lie lower. Thresholds of attachment aren't checked against measurements."], "members": [{"member": "e⁻ + SiBrI → SiBr + I⁻", "ωB97M-V": -0.05, "PBE0-D3(BJ)": -0.03, "r²SCAN-D4": -0.08, "B2GP-PLYP-D3(BJ)": -0.02, "CCSD(T)": -0.12}, {"member": "e⁻ + SiBrI2 → SiBrI + I⁻", "ωB97M-V": -1.61, "PBE0-D3(BJ)": -1.25, "r²SCAN-D4": -1.24, "B2GP-PLYP-D3(BJ)": -1.34, "CCSD(T)": -1.53}, {"member": "e⁻ + SiBrI3 → SiBrI2 + I⁻", "ωB97M-V": -0.1, "PBE0-D3(BJ)": -0.15, "r²SCAN-D4": -0.3, "B2GP-PLYP-D3(BJ)": -0.07, "CCSD(T)": -0.15}], "agreement": {"margin": 0.05, "all methods": {"on_each_member's_sign": {"agree": 2, "disagree": 0, "too_close_to_tell": 1}, "on_each_pair's_order": {"agree": 2, "disagree": 0, "too_close_to_tell": 1}}, "PBE0-D3(BJ) against ωB97M-V": {"on_each_member's_sign": {"agree": 2, "disagree": 0, "too_close_to_tell": 1}, "on_each_pair's_order": {"agree": 2, "disagree": 0, "too_close_to_tell": 1}, "mean_difference": 0.11, "mean_absolute_difference_as_percent_of_the_mean_size": 24.4, "mean_absolute_difference_in_changes_between_members_as_percent_of_their_mean_size": 26.3}, "r²SCAN-D4 against ωB97M-V": {"on_each_member's_sign": {"agree": 2, "disagree": 0, "too_close_to_tell": 1}, "on_each_pair's_order": {"agree": 2, "disagree": 0, "too_close_to_tell": 1}, "mean_difference": 0.0467, "mean_absolute_difference_as_percent_of_the_mean_size": 34.1, "mean_absolute_difference_in_changes_between_members_as_percent_of_their_mean_size": 36.5}, "B2GP-PLYP-D3(BJ) against ωB97M-V": {"on_each_member's_sign": {"agree": 2, "disagree": 0, "too_close_to_tell": 1}, "on_each_pair's_order": {"agree": 2, "disagree": 0, "too_close_to_tell": 1}, "mean_difference": 0.11, "mean_absolute_difference_as_percent_of_the_mean_size": 18.8, "mean_absolute_difference_in_changes_between_members_as_percent_of_their_mean_size": 15.4}, "CCSD(T) against ωB97M-V": {"on_each_member's_sign": {"agree": 2, "disagree": 0, "too_close_to_tell": 1}, "on_each_pair's_order": {"agree": 2, "disagree": 0, "too_close_to_tell": 1}, "mean_difference": -0.0133, "mean_absolute_difference_as_percent_of_the_mean_size": 11.4, "mean_absolute_difference_in_changes_between_members_as_percent_of_their_mean_size": 9.6}}}, {"quantity": "the threshold at 0 K of dissociative ionisation, in eV", "methods_and_checks": ["A threshold is the least energy that an electron has to bring for the parts at rest, with no barrier or resonance calculated, and a negative one means that the step gives out energy. Single points in PySCF, in a triple-zeta basis with diffuse functions (quadruple zeta for CCSD(T)), on ωB97X-D3(BJ) structures, with a shared spin–orbit shift and, unless the value is vertical, zero-point energy. A member may never have been made. Each ion has the lowest form that any start reached. Other isomers weren't searched for, and may lie lower. The check that follows covers only the members that are marked as within it. On 16 measured thresholds of dissociative ionisation (of halomethanes, three hydrides and three carbonyls), ωB97M-V is off by a mean of 0.25 eV (2.1%), which passes the limit of 3% that was set beforehand, as do its trends."], "members": [{"member": "e⁻ + SiBrI → SiBr⁺ + I + 2 e⁻", "ωB97M-V": 9.98, "PBE0-D3(BJ)": 10.33, "r²SCAN-D4": 10.35, "B2GP-PLYP-D3(BJ)": 10.12, "CCSD(T)": 10.09}, {"member": "e⁻ + SiBrI2 → SiBrI⁺ + I + 2 e⁻", "ωB97M-V": 10.31, "PBE0-D3(BJ)": 10.54, "r²SCAN-D4": 10.48, "B2GP-PLYP-D3(BJ)": 10.41, "CCSD(T)": 10.35}, {"member": "e⁻ + SiBrI3 → SiBrI2⁺ + I + 2 e⁻", "ωB97M-V": 10.14, "PBE0-D3(BJ)": 10.23, "r²SCAN-D4": 10.13, "B2GP-PLYP-D3(BJ)": 10.13, "CCSD(T)": 10.1}], "agreement": {"margin": 0.05, "all methods": {"on_each_member's_sign": {"agree": 3, "disagree": 0}, "on_each_pair's_order": {"agree": 2, "disagree": 1}}, "PBE0-D3(BJ) against ωB97M-V": {"on_each_member's_sign": {"agree": 3, "disagree": 0}, "on_each_pair's_order": {"agree": 2, "disagree": 1}, "mean_difference": 0.223, "mean_absolute_difference_as_percent_of_the_mean_size": 2.2, "mean_absolute_difference_in_changes_between_members_as_percent_of_their_mean_size": 78.8}, "r²SCAN-D4 against ωB97M-V": {"on_each_member's_sign": {"agree": 3, "disagree": 0}, "on_each_pair's_order": {"agree": 2, "disagree": 1}, "mean_difference": 0.177, "mean_absolute_difference_as_percent_of_the_mean_size": 1.8, "mean_absolute_difference_in_changes_between_members_as_percent_of_their_mean_size": 115.2}, "B2GP-PLYP-D3(BJ) against ωB97M-V": {"on_each_member's_sign": {"agree": 3, "disagree": 0}, "on_each_pair's_order": {"agree": 2, "disagree": 0, "too_close_to_tell": 1}, "mean_difference": 0.0767, "mean_absolute_difference_as_percent_of_the_mean_size": 0.8, "mean_absolute_difference_in_changes_between_members_as_percent_of_their_mean_size": 45.5}, "CCSD(T) against ωB97M-V": {"on_each_member's_sign": {"agree": 3, "disagree": 0}, "on_each_pair's_order": {"agree": 2, "disagree": 0, "too_close_to_tell": 1}, "mean_difference": 0.0367, "mean_absolute_difference_as_percent_of_the_mean_size": 0.6, "mean_absolute_difference_in_changes_between_members_as_percent_of_their_mean_size": 45.5}}}, {"quantity": "the threshold at 0 K of dissociative attachment, with the electron on what remains, in eV", "methods_and_checks": ["A threshold is the least energy that an electron has to bring for the parts at rest, with no barrier or resonance calculated, and a negative one means that the step gives out energy. Single points in PySCF, in a triple-zeta basis with diffuse functions (quadruple zeta for CCSD(T)), on ωB97X-D3(BJ) structures, with a shared spin–orbit shift and, unless the value is vertical, zero-point energy. A member may never have been made. Each ion has the lowest form that any start reached. Other isomers weren't searched for, and may lie lower. Thresholds of attachment aren't checked against measurements."], "members": [{"member": "e⁻ + SiBrI → SiBr⁻ + I", "ωB97M-V": 1.64, "PBE0-D3(BJ)": 1.52, "r²SCAN-D4": 1.45, "B2GP-PLYP-D3(BJ)": 1.61, "CCSD(T)": 1.46}, {"member": "e⁻ + SiBrI2 → SiBrI⁻ + I", "ωB97M-V": -0.22, "PBE0-D3(BJ)": 0.01, "r²SCAN-D4": 0.01, "B2GP-PLYP-D3(BJ)": -0.02, "CCSD(T)": -0.22}, {"member": "e⁻ + SiBrI3 → SiBrI2⁻ + I", "ωB97M-V": -0.48, "PBE0-D3(BJ)": -0.26, "r²SCAN-D4": -0.3, "B2GP-PLYP-D3(BJ)": -0.29, "CCSD(T)": -0.42}], "agreement": {"margin": 0.05, "all methods": {"on_each_member's_sign": {"agree": 2, "disagree": 0, "too_close_to_tell": 1}, "on_each_pair's_order": {"agree": 3, "disagree": 0}}, "PBE0-D3(BJ) against ωB97M-V": {"on_each_member's_sign": {"agree": 2, "disagree": 0, "too_close_to_tell": 1}, "on_each_pair's_order": {"agree": 3, "disagree": 0}, "mean_difference": 0.11, "mean_absolute_difference_as_percent_of_the_mean_size": 24.4, "mean_absolute_difference_in_changes_between_members_as_percent_of_their_mean_size": 16.5}, "r²SCAN-D4 against ωB97M-V": {"on_each_member's_sign": {"agree": 2, "disagree": 0, "too_close_to_tell": 1}, "on_each_pair's_order": {"agree": 3, "disagree": 0}, "mean_difference": 0.0733, "mean_absolute_difference_as_percent_of_the_mean_size": 25.6, "mean_absolute_difference_in_changes_between_members_as_percent_of_their_mean_size": 19.8}, "B2GP-PLYP-D3(BJ) against ωB97M-V": {"on_each_member's_sign": {"agree": 2, "disagree": 0, "too_close_to_tell": 1}, "on_each_pair's_order": {"agree": 3, "disagree": 0}, "mean_difference": 0.12, "mean_absolute_difference_as_percent_of_the_mean_size": 17.9, "mean_absolute_difference_in_changes_between_members_as_percent_of_their_mean_size": 10.8}, "CCSD(T) against ωB97M-V": {"on_each_member's_sign": {"agree": 3, "disagree": 0}, "on_each_pair's_order": {"agree": 3, "disagree": 0}, "mean_difference": -0.04, "mean_absolute_difference_as_percent_of_the_mean_size": 10.3, "mean_absolute_difference_in_changes_between_members_as_percent_of_their_mean_size": 11.3}}}]}